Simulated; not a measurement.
{"formula": "La2CrAl3", "space_group": "P6_3/mmc", "property": "magnetic ground state among collinear orders", "method": {"name": "r²SCAN", "program": "dft", "known_error": "On metals of V to Ni other than oxides and halides in our tests, it told rightly whether a magnet has a net moment or is an antiferromagnet in 82 of 96, made strong magnets' net moments 14% too large on average, and gave moments to 13 of 22 that have no magnetic order. Its competing phases and elements may have used any of our builds. Put on one zero, their energies agreed within 0.13 meV per atom in nine of ten, but about one magnetic run in fifty ended in another state."}, "notes": ["The moments are spins alone, and a site's is that within a sphere whose radius is about 0.4 of its atom's shortest bond.", "r²SCAN puts the magnetic metals Cr, Fe and Co too low in energy beside many of their compounds, so one that has been made can seem unstable, most of all where that element is among its competing phases.", "Plain r²SCAN's moments in the antiferromagnetic metals that we tested were about right where the measured ones are large, but 1 to 2 μB too high where those are about 2 μB or less. Plain r²SCAN also gives moments, small or large, to many metals that have no magnetic order."], "caution": "Some of these results are doubtful; see the notes after them.", "structure": {"cell": {"a": 5.829, "c": 9.16}, "sites": [["La", "4f", "1/3", "2/3", 0.0686], ["Cr", "2a", 0, 0, 0], ["Al", "6h", 0.8334, 0.6668, 0.25]], "relaxed_in": "r²SCAN", "starting_structure": "a calculated one from the Alexandria database"}, "values": {"magnetic_order": "antiferromagnetic", "kind_of_order_is_decided_in_this_method": true, "net_moment_μB_per_formula_unit": 0.0, "site_moments_μB": {"La": [0.05, -0.05], "Cr": [3.64, -3.64]}, "list_of_orders": [{"order": "the ground state's order (spins opposed in all of the Cr–Cr pairs at 4.58 Å and none at 5.84 Å)", "energy_meV_per_magnetic_atom": -30}, {"order": "spins opposed in none of the Cr–Cr pairs at 4.58 Å and 2/3 at 5.84 Å", "energy_meV_per_magnetic_atom": -28}, {"order": "spins opposed in half of the Cr–Cr pairs at 4.58 Å and none at 5.84 Å", "energy_meV_per_magnetic_atom": -10.0}, {"order": "parallel spins", "energy_meV_per_magnetic_atom": 0}]}, "ground_state": {"method": "r²SCAN", "program": "dft", "energy_above_hull_meV_per_atom": 36}, "notes_on_the_results": {"notes": ["By their coarse meshes of k-points, the list's energies can be several meV off.", "Spins are opposed in all of the Cr–Cr pairs at 4.58 Å and in none at 5.83 Å. The spins form alternating (001) layers, 4.6 Å apart.", "This is the lowest state found from six collinear starts. The list's distances and energies, per Cr, are from rougher runs with fewer k-points, on the structure relaxed from parallel spins. With the two compared states relaxed and with the full k-points, this state lies 44 meV per Cr below parallel spins. The list leaves out further states, from +34 up."]}}